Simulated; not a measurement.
{"formula": "Ca6P3F", "space_group": "Cmc2_1", "property": "magnetic ground state among collinear orders", "method": {"name": "r²SCAN+rVV10", "program": "dft", "known_error": "On metals with no moment on V to Ni or in an f shell in our tests, it told rightly whether a magnet has a net moment or is an antiferromagnet in 4 of 7, gave moments to 7 of 18 that have no magnetic order, and made weak magnets' moments several times too large. Its competing phases and elements may have used any of our builds. Put on one zero, their energies agreed within 0.13 meV per atom in nine of ten, but about one magnetic run in fifty ended in another state."}, "notes": ["The moments are spins alone, and a site's is that within a sphere whose radius is about 0.4 of its atom's shortest bond.", "A label such as Ca1 counts that element's sites, in the structure's order.", "The polarisation is averaged over about 0.1 eV.", "r²SCAN+rVV10 can give a metal moments that are too large, or that the real one lacks, and can choose the wrong order."], "caution": "Some of these results are doubtful; see the notes after them.", "values": {"magnetic_order": "ferromagnetic", "kind_of_order_is_decided_in_this_method": false, "net_moment_μB_per_formula_unit": 1.89, "magnetisation_T": 0.086, "site_moments_μB": {"Ca1": 0.03, "Ca2": 0.05, "Ca3": 0.06, "Ca4": 0.07}, "spin_polarisation_at_fermi_level_percent": 72, "list_of_orders": [{"order": "parallel spins", "energy_meV_per_magnetic_atom": 0}, {"order": "no moments", "energy_meV_per_magnetic_atom": 25}]}, "structure": {"cell": {"a": 11.148, "b": 13.777, "c": 6.712}, "sites": [["Ca", "4a", 0, 0.04, 0], ["Ca", "4a", 0, 0.2235, 0.4961], ["Ca", "8b", 0.1592, 0.2684, 0.0095], ["Ca", "8b", 0.1616, 0.4761, 0.5143], ["P", "4a", 0, 0.3895, 0.2281], ["P", "8b", 0.1762, 0.1062, 0.2953], ["F", "4a", 0, 0.1894, 0.8452]], "relaxed_in": "r²SCAN+rVV10", "starting_structure": "a calculated one from the Alexandria database"}, "ground_state": {"method": "r²SCAN+rVV10", "program": "dft", "energy_above_hull_meV_per_atom": 115}, "notes_on_the_results": {"notes": ["By their coarse meshes of k-points, the list's energies can be several meV off.", "The magnetic order is undecided, since a rougher run with opposed spins, which are slight within the atomic spheres, ended near or below parallel spins and wasn't followed up. The values are for the lowest of the other states.", "No state is clearly lower than this one, of those found from eight collinear starts. The list's distances and energies, per magnetic atom, are from rougher runs with fewer k-points, on the structure relaxed from parallel spins. With the two compared states relaxed and with the full k-points, the best other state lies 23 meV per magnetic atom higher. Most of the moment lies outside the spheres of the atoms that count as magnetic, so these energies aren't couplings between those atoms' spins. One rougher run, whose opposed spins are slight within the atomic spheres, ended 2.8 meV per magnetic atom above parallel spins, and isn't counted among the other states. So parallel spins may lead by less or not at all. The atoms that count as magnetic here are 5/6 of the Ca."]}}